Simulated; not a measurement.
{"formula": "Ba2HfSe2S2", "space_group": "I4/mmm", "property": "effective masses", "method": {"name": "r²SCAN+rVV10 without spin–orbit coupling or phonons, as the bare bands' conductivity masses, averaged over each edge's carriers at 300 K", "program": "The DFT code and BoltzTraP2 26.3.1", "known_error": "In our tests against HSE06 with spin–orbit coupling, r²SCAN's mean masses were 8% off for the electrons of 12 semiconductors and 13% off for the holes of nine, which were mostly too light."}, "notes": ["A carrier's mass is the harmonic mean over directions.", "The distance to the next band is the least at one k-point, among the states within 0.1 eV of the edge.", "Values are capped at 50 mₑ. A heavier mass is only rough, and the interpolation's noise can make it far too light.", "The remaining notes are on the crystal's structure and ground state.", "With spin–orbit coupling a gap in r²SCAN+rVV10 is usually too narrow, so it needn't be nearer the real one than the gap without."], "caution": "The crystal's structure or ground state is in some doubt; see the notes after the results.", "structure": {"cell": {"a": 4.939, "c": 16.352}, "sites": [["Ba", "4e", 0, 0, 0.3611], ["Hf", "2a", 0, 0, 0], ["Se", "4e", 0, 0, 0.1644], ["S", "4c", 0, 0.5, 0]], "relaxed_in": "r²SCAN+rVV10", "starting_structure": "a calculated one from the Alexandria database"}, "values": {"electron_mass_mₑ": 0.29, "electron_masses_by_direction_mₑ": {"in the ab plane": 0.19, "along c": "over 50"}, "electron_density_of_states_mass_mₑ": 0.92, "effective_density_of_conduction_states_at_300_K_per_cm3": 2.2e+19, "conduction_bottom_at": "Γ", "distance_to_the_next_conduction_band_eV": 0.82, "hole_mass_mₑ": 0.9, "hole_masses_by_direction_mₑ": {"in the ab plane": 1.6, "along c": 0.47}, "hole_density_of_states_mass_mₑ": 2.1, "effective_density_of_valence_states_at_300_K_per_cm3": 7.8e+19, "valence_top_at": "Γ", "distance_to_the_next_valence_band_eV": 0.05}, "ground_state": {"method": "r²SCAN+rVV10", "program": "dft", "energy_above_hull_meV_per_atom": 0, "magnetic_order": "none"}, "notes_on_the_results": {"notes": ["Electrons, whose edge lies at Γ: 0.19 mₑ in the ab plane and 890 along c, with a harmonic mean of 0.29. Their density-of-states mass, with all bands and valleys, is 0.92 mₑ. At the edge's own wavevector, the next band lies 0.92 eV higher. Among the states within 0.1 eV of the edge, that vertical distance falls to about 0.82 eV.", "The remaining notes are on the crystal's structure and ground state.", "At its size, the gap in r²SCAN+rVV10 is typically 20 to 40% too narrow, by our tests, and can be under half the real one."]}, "run_times": {"this_property": ["r²SCAN+rVV10 single point with band energies, 2 runs (7 atoms, 147 k-points): 9 s (bands at 1 k-point) and 16 s (bands at 38 k-points) on 4 vCPUs (AMD EPYC).", "r²SCAN+rVV10 single point with band energies, 5 runs (7 atoms, 147 k-points): from 9 s (bands at 320 k-points) to 16 s (bands at 250 k-points) on 16 vCPUs (AMD EPYC), summing to 63 s.", "BoltzTraP2, band interpolation and Boltzmann transport (7 atoms, 4 bands, 696 irreducible k-points): 20 s on 4 vCPUs (Intel Xeon).", "Together these used 20 vCPU-minutes."]}}